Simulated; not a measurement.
{"step": "Si–H → bare Si + H in a nearby bond", "site": "a dangling bond on Si, backed by one Ge, one O and one Si", "place": "0.4 Å into the Si₀.₅Ge₀.₅ from interface 4, the lower (001) face of Si₀.₅Ge₀.₅ under SiO₂", "stack": "HfO₂/SiO₂ on Si₀.₅Ge₀.₅(001)", "series": ["H that leaves one passivated site, to end in a nearby bond (at H114, a dangling bond on Si, backed by one Ge, one O and one Si) in a stack of HfO₂/SiO₂ on Si₀.₅Ge₀.₅(001), by the charge", "the step X–H → bare X + H in a nearby bond (X is the site's own atom), at the dangling bonds in a stack of HfO₂/SiO₂ on Si₀.₅Ge₀.₅(001)", "X–H → bare X + H in a nearby bond (X is the site's own atom), at the dangling bond that H114 leaves in a stack of HfO₂/SiO₂ on Si(001), and in stacks of the same bonding, by the channel's share of Ge"], "model": "The clean cell has 289 atoms and is 10.9 × 10.9 Å in the plane. It repeats 16 Å of Si₀.₅Ge₀.₅, 6 Å of amorphous SiO₂, 10 Å of amorphous HfO₂ and 6 Å of amorphous SiO₂, with no vacuum. The cell is a periodic stack of 16 Å of Si₀.₅Ge₀.₅(001), at Si's r²SCAN lattice in the plane, and 10 Å of amorphous HfO₂, of about 9.5 g/cm³, with 6 Å of amorphous SiO₂ between them on each side. The alloy is ordered, and its outermost plane on each face is all Si. The channel's two faces have 24 Si–O and 4 Si–H bonds, and 2 Si–Si between their own atoms. The film has just enough oxygen to close every shell. The learned potentials NEP89 and PET-MAD melted the film and cooled it over about 160 ps, with restraints that kept the faces' chosen bonds, the layers and a small dipole, and kept it from crystallising. It was chosen from several such quenches for a clean gap and a weak field in the channel, in r²SCAN, as HfO₂/SiO₂ on Si(001), whose elements were then changed. r²SCAN made and undid 12 defects in it, to let it settle, and relaxed its atoms and its period. A real interface has many local structures, and this is only one model.", "method": "Plane-wave PAW DFT in our DFT code, with waves that fade out about a cutoff of 510 eV and end at 561, the one k-point (¼, ¼, ¼) and 0.01 eV of Gaussian smearing. A model of springs sketched routes for this step, with its possible partners and the sides from which they meet. A learned potential followed those, and proposed 4 routes. The meta-GGA r²SCAN took a single point at each one's top, and relaxed the ends of each, with all atoms free in a fixed lattice. It ran a climbing-image nudged elastic band of five inner images on 3 of them, and the one with about the lowest top is given, with a preference for the named bonds and for low ends. The screened hybrid HSE06 then relaxed that route's ends and band again. The values in the double range-separated hybrid HISS are single points on HSE06's structures. The values in the GGA RPBE are single points on r²SCAN's structures. The periodic images of each stage's fitted dipole are removed by this study's own model of layered dielectrics. Every functional's start, top and end were solved with a search for lower electronic states. This is one step at one site of one model, and another mechanism can be lower. The energies have no vibrations, tunnelling or temperature.", "known_errors": "Against 10 measured activation energies of H₂'s reaction with dangling bonds and of the H's loss, with zero-point terms, HSE06 was 0.35 eV off on average (16% of their size). That missed our marks, but beat predicting no change between like cases. The others' mean misses were: HISS 0.36 eV (17%), r²SCAN 0.39 eV (18%). At the Si and Ge of a channel, its barriers counted from H₂ in the gas were on average 0.33 eV too low (21%), and its energies to free an H atom 0.48 eV too high (18%). Some of the measured barriers count from H₂ dissolved in the oxide, which could move that first error by 0.1 eV (6%) either way. Those are all in Si, SiGe, SiC or SiO₂, and no other material's, passivant's or step's energy was checked. In 162 cases drawn at random, a wider search from another seed found a top over 0.1 eV lower in r²SCAN for 11, by up to 1.05 eV (65% of its barrier). In 124 cases, VASP's r²SCAN barrier on the same structures differed by 0.01 eV on average (0.9%).", "notes": ["In HSE06 and r²SCAN H290 ends on Si1 alone, and not midway in a bond."], "conventions": "The reaction energy is the end's less the start's. Each is this route's own local minimum, with the reactants or the products side by side, and their lowest form can lie well under it. Atoms keep their numbers in the clean stack, but for added ones and the site's own H, which follow those, and z runs across the layers. Each near atom is given in one periodic image, so a bond may cross the cell's edge. An IAO charge is an atom's charge in our DFT code's intrinsic atomic orbitals.", "bonds_in_HSE06": {"broken": ["Si1–Si10", "Si4–H290"], "formed": ["Si1–H290"]}, "barrier_eV": {"HSE06": 2.83, "HISS": 3.12, "r²SCAN": 2.75, "RPBE": 2.52}, "reverse_barrier_eV": {"HSE06": 1.0, "HISS": 1.1, "r²SCAN": 1.04, "RPBE": 0.84}, "reaction_energy_eV": {"HSE06": 1.82, "HISS": 2.02, "r²SCAN": 1.72, "RPBE": 1.68}, "agreement_of_the_functionals": {"spread_of_the_barrier": "0.60 eV, or 21% of HSE06's barrier", "all_give_the_reaction_energy_one_sign": true}, "paths": {"HSE06": {"distance_along_it_angstrom": [0.0, 1.14, 2.22, 3.43, 4.19, 5.07, 5.87], "uncorrected_energy_eV": [0.0, 1.27, 1.76, 2.83, 2.1, 1.86, 1.82], "lengths_angstrom": {"Si1–Si10": [2.39, 2.43, 2.38, 2.62, 3.05, 3.37, 3.47], "Si1–H290": [4.21, 3.09, 2.96, 1.96, 1.55, 1.49, 1.48], "Si4–H290": [1.49, 1.47, 1.73, 2.17, 2.75, 3.08, 3.11], "Si10–H290": [3.25, 2.3, 1.59, 1.55, 1.8, 2.37, 2.63]}}, "r²SCAN": {"distance_along_it_angstrom": [0.0, 0.93, 1.84, 2.48, 3.39, 4.58, 5.79], "uncorrected_energy_eV": [0.0, 0.62, 1.9, 1.79, 2.75, 1.84, 1.72], "lengths_angstrom": {"Si1–Si10": [2.4, 2.42, 2.39, 2.38, 2.62, 3.24, 3.48], "Si1–H290": [4.23, 3.3, 2.94, 2.76, 1.97, 1.51, 1.48], "Si4–H290": [1.49, 1.48, 1.58, 1.69, 2.18, 3.02, 3.13], "Si10–H290": [3.25, 2.59, 1.87, 1.62, 1.55, 2.05, 2.68]}}}, "hydrogen's_vibrations_in_r²SCAN": {"moving_atoms_with_all_others_held": ["H290"], "harmonic_modes_per_cm": {"start": [639, 737, 2143], "top": ["813i", 762, 1797], "end": [710, 801, 2165]}, "zero_point_energy_to_add_eV": {"barrier": {"H": -0.059, "D": -0.042}, "reverse_barrier": {"H": -0.069, "D": -0.049}, "reaction_energy": {"H": 0.01, "D": 0.007}}}, "rates": {"about": "Estimates as (kT/h) exp(−barrier/kT), with any zero-point term above, and with no entropy or tunnelling. They are for atoms that already lie as at that end, so the supply of a reactant isn't in them. A barrier under 0.15 eV has none, nor has a path with no top between its ends, or an end that is held or that lies over a dip. The isotope ratio is from the harmonic partition functions of the modes above. An error of 0.1 eV is a factor of 18 at 125 °C, and of 6 at 400 °C.", "forward at 125 °C": {"log10_per_second": {"HSE06": -22.2, "HISS": -25.8, "r²SCAN": -21.1, "RPBE": -18.2}, "spread_in_decades": 7.6, "rate_over_that_with_D_for_every_moving_H": 1.9}, "forward at 400 °C": {"log10_per_second": {"HSE06": -7.6, "HISS": -9.8, "r²SCAN": -7.0, "RPBE": -5.3}, "spread_in_decades": 4.5, "rate_over_that_with_D_for_every_moving_H": 1.6}, "reverse at 125 °C": {"log10_per_second": {"HSE06": 1.1, "HISS": -0.1, "r²SCAN": 0.6, "RPBE": 3.2}, "spread_in_decades": 3.3, "rate_over_that_with_D_for_every_moving_H": 2.0}, "reverse at 400 °C": {"log10_per_second": {"HSE06": 6.2, "HISS": 5.4, "r²SCAN": 5.9, "RPBE": 7.4}, "spread_in_decades": 2.0, "rate_over_that_with_D_for_every_moving_H": 1.6}}, "electrons_in_HSE06": {"gap of Si₀.₅Ge₀.₅, eV": 0.74, "start": {"iao_charges": {"H290": -0.11, "Si4": 0.72, "Si1": 1.07, "Si10": -0.1}}, "top": {"iao_charges": {"H290": 0.01, "Si4": 0.34, "Si1": 1.11, "Si10": 0.04}, "localised orbitals over the valence edge of Si₀.₅Ge₀.₅": [{"eV": -0.64, "spin": "both", "filling": 1.0, "largest_shares": {"Si4": 0.26, "Si10": 0.1, "Ge15": 0.06}}]}, "end": {"iao_charges": {"H290": -0.16, "Si4": 0.38, "Si1": 1.16, "Si10": 0.11}, "localised orbitals over the valence edge of Si₀.₅Ge₀.₅": [{"eV": -0.71, "spin": "both", "filling": 1.0, "largest_shares": {"Si4": 0.14, "Si10": 0.07, "Si7": 0.04, "Ge15": 0.03}}, {"eV": 0.97, "spin": "both", "filling": 0.0, "largest_shares": {"Si10": 0.21, "Si4": 0.06, "Ge15": 0.06, "Si7": 0.04}}]}}, "ends_in_HSE06": {"start": [{"atom": "H290", "bonds_angstrom": {"Si4": 1.487}}, {"atom": "Si4", "bonds_angstrom": {"H290": 1.487, "O110": 1.634, "Si10": 2.328, "Ge15": 2.37}, "bond_angles_degrees": [103.3, 104.1, 108.7, 112.4, 112.4, 114.8]}, {"atom": "Si1", "bonds_angstrom": {"O109": 1.626, "O111": 1.66, "Ge9": 2.329, "Si10": 2.391}, "bond_angles_degrees": [96.3, 104.4, 106.0, 108.4, 110.0, 130.1]}, {"atom": "Si10", "bonds_angstrom": {"Si4": 2.328, "Si18": 2.38, "Si1": 2.391, "Ge19": 2.396}, "bond_angles_degrees": [100.9, 104.0, 108.1, 112.0, 115.9, 116.0]}], "end": [{"atom": "H290", "bonds_angstrom": {"Si1": 1.481}}, {"atom": "Si4", "bonds_angstrom": {"O110": 1.668, "Si10": 2.331, "Ge15": 2.528}, "bond_angles_degrees": [76.2, 93.6, 94.2]}, {"atom": "Si1", "bonds_angstrom": {"H290": 1.481, "O109": 1.635, "O111": 1.636, "Ge9": 2.329}, "bond_angles_degrees": [102.8, 105.0, 107.8, 108.7, 113.5, 119.2]}, {"atom": "Si10", "bonds_angstrom": {"Si18": 2.327, "Si4": 2.331, "Ge19": 2.382}, "bond_angles_degrees": [112.4, 115.7, 131.6]}]}, "near_atoms_in_HSE06_angstrom": {"start": {"H290": [1.91, -1.07, -1.11], "Si10": [0.11, -0.08, 1.4], "Si1": [-1.12, 1.56, 0.17], "Si4": [1.31, -1.62, 0.13], "O109": [0.13, 2.57, -0.08], "O110": [0.18, -2.73, -0.28], "O111": [-1.91, 1.43, -1.28], "Ge19": [-1.18, -1.55, 2.78], "Si18": [1.53, 1.21, 2.81], "Si2": [1.31, 3.68, 0.07], "Si243": [-1.83, 2.15, -2.73], "O194": [-0.3, 2.73, -2.84], "O152": [2.41, 1.77, -2.67], "Ge9": [-2.65, 2.62, 1.57], "Si3": [-0.75, -4.0, 0.14], "Si11": [-2.52, -2.96, 1.34], "Ge15": [2.88, -2.84, 1.43], "O118": [-3.86, -1.48, -1.55], "Si8": [-4.15, -1.8, 0.04], "O155": [-0.36, -3.06, -3.36], "O115": [4.34, 0.99, -1.12], "Si26": [0.19, 2.57, 4.2], "Si185": [4.02, 1.45, -2.62], "Ge17": [-1.17, 4.02, 2.87], "Si29": [2.86, -0.15, 4.24], "Si28": [0.2, -2.84, 4.25], "Ge20": [1.59, -4.22, 2.93], "H116": [-4.04, 3.85, -0.99], "Si6": [-4.5, 3.44, 0.35], "O199": [4.48, 0.28, -3.63]}, "top, those over 0.1 Å from the start": {"H290": [0.0, 0.0, 0.0], "Si10": [0.24, -0.2, 1.52], "Si4": [1.4, -1.63, -0.36], "Ge15": [2.79, -2.76, 1.34]}, "end, those over 0.1 Å from the start": {"H290": [-1.13, 0.08, 0.01], "Si10": [0.76, -0.62, 1.7], "Si1": [-1.33, 1.55, -0.03], "Si4": [1.44, -1.64, -0.28], "O109": [0.15, 2.25, -0.04], "O110": [0.24, -2.8, -0.24], "O111": [-2.19, 1.82, -1.4], "Ge19": [-1.08, -1.64, 2.81], "Si18": [1.69, 1.12, 2.93], "Si2": [1.24, 3.48, 0.1], "Si243": [-1.93, 2.34, -2.88], "Si26": [0.24, 2.49, 4.23], "Si29": [2.99, -0.22, 4.36], "Si28": [0.25, -2.97, 4.31], "Ge20": [1.62, -4.32, 2.91]}}, "other_routes_in_r²SCAN": ["Its top lies 0.03 eV over the given one's.", "Its top lies 0.12 eV over the given one's."], "run_times": ["r²SCAN relaxation in our DFT code (289 atoms): 192 s on 16 vCPUs (AMD EPYC).", "r²SCAN single point with a search for lower states in our DFT code, 4 runs (289 atoms): 392 to 929 s each on 32 vCPUs (AMD EPYC, Intel Xeon).", "sketches of the reaction's routes from a model of springs: 5 s on 2 vCPUs (AMD EPYC).", "searches for saddles and their ends with a learned potential, and not DFT (289 atoms): 32 s on one shared H100.", "r²SCAN single point in our DFT code, 4 runs (289 atoms): 117 to 1,069 s each on 16 vCPUs (AMD EPYC, AMD EPYC 9755, Intel Xeon).", "r²SCAN relaxation of a reaction's end in our DFT code, 8 runs (289 atoms): 154 to 637 s each on 16 vCPUs (AMD EPYC, Intel Xeon).", "r²SCAN elastic band in our DFT code, 3 runs (289 atoms): 1,129 to 2,359 s each on 32 vCPUs (AMD EPYC, AMD EPYC 9755, Intel Xeon).", "r²SCAN single point with a search for lower states in our DFT code (289 atoms): 42 s on one H100.", "HSE06 relaxation in our DFT code (289 atoms): 46 s on one H200.", "HSE06 single point with a search for lower states in our DFT code (289 atoms): 80 s on one H200.", "HSE06 relaxation of a reaction's end in our DFT code, 2 runs (289 atoms): 27 to 30 s each on one H100.", "HSE06 elastic band in our DFT code (289 atoms): 203 s on one H100.", "HSE06 single point with a search for lower states in our DFT code, 4 runs (289 atoms): 83 to 108 s each on one H100.", "HISS single point with a search for lower states in our DFT code, 4 runs (289 atoms): 105 to 170 s each on one H100.", "HISS single point with a search for lower states in our DFT code (289 atoms): 98 s on one H200.", "RPBE single point with a search for lower states in our DFT code, 4 runs (289 atoms): 114 to 175 s each on 32 vCPUs (AMD EPYC, Intel Xeon).", "RPBE single point with a search for lower states in our DFT code (289 atoms): 26 s on one H100.", "r²SCAN displacements of hydrogen in our DFT code, 3 runs (289 atoms): 426 to 752 s each on 16 vCPUs (AMD EPYC, Intel Xeon)."]}